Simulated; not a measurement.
{"material": "amorphous Hf₇₇Ti₁₂Si₁₁ oxide", "family": "optical oxide films and glasses", "design": {"base": "Hf", "second": "Ti", "second_percent": 12, "third": "Si", "third_percent": 11, "fourth": null, "fourth_percent": 0}, "nominal_atomic_percent": {"Hf": 25.67, "O": 66.67, "Si": 3.67, "Ti": 4.0}, "method": "One cell of this glass, which learned potentials quenched from the melt and DFT then relaxed. One cell's values scatter about the glass's. Springs kept the hot anions from pairing. So fast a quench leaves more disorder than a real glass has, and the composition may really crystallise or unmix. VASP then calculated the cells in r²SCAN+rVV10 at one k-point, without spin. A cell counts as relaxed if no force is over 0.15 eV/Å. A learned potential proposes how the ions follow a strain or a field, and directions in which it slides are pinned. That can leave one cell's modulus a fifth too high. The moduli are Voigt's averages, an upper bound. Neighbours are counted within 1.32 times the cation's usual distance to its three nearest anions, and their means are over the cations. The mean bond length averages each kind of bond's median. The formation energy is from the elements' crystals and molecules, whose runs had their own cutoff and k-meshes, with no correction. The electrons' responses are plain r²SCAN's. The spectrum is of independent electrons on a finer mesh, with the empty bands raised by HSE06's shift. Tauc's line is fitted where α is 30,000 to 200,000 per cm, and no gap is given where it ends well below the cells' lowest transitions. The index is at 633 nm, from ε∞ in a finite field, with that spectrum's dispersion.", "check_against_measurements": {"summary": "Against measurements on dense films and bulk glasses of oxides and oxynitrides, this method's mean error, and its root-mean-square error in a change, were: density 1% low and 5% (45 cases); Young's modulus 18% low and 21% (29 cases); index 1% high and 3% (34 cases); dielectric constant κ 3% low and 37% (76 cases); Tauc gap 13% low and 23% (31 cases, and 1 with no value). Over amorphous materials of all sorts, they were 1% high and 2% for 50 bond lengths, and 1% high and 13% for 53 coordination numbers. No formation energy or thermal conductivity was compared.", "properties": {"density": {"bar": "met", "least_change_taken_as_resolved": "12%"}, "Young's modulus": {"bar": "missed, with an error in a change of 21% (23% among films), against a bar of 11% and 64% for predicting no change", "least_change_taken_as_resolved": "26%"}, "refractive index": {"bar": "missed, with an error in a change of 4.1% among films, against a bar of 3.5% and 19% for predicting no change", "least_change_taken_as_resolved": "7%"}, "dielectric constant κ": {"bar": "missed, with an error in a change of 37% (45% among films), against a bar of 15% and 90% for predicting no change", "least_change_taken_as_resolved": "57%"}, "Tauc gap": {"bar": "missed, with an error in a change of 23%, against a bar of 9% and 39% for predicting no change", "least_change_taken_as_resolved": "26%"}, "mean bond length": {"bar": "missed, with an error in a change of 2.7% among films, against a bar of 2% and 22% for predicting no change", "least_change_taken_as_resolved": "4%"}, "mean coordination number": {"bar": "missed, with an error in a change of 13% (15% among films), against a bar of 10% and 69% for predicting no change", "least_change_taken_as_resolved": "17%"}}}, "atoms_in_the_cell": {"Hf": 25, "O": 66, "Si": 4, "Ti": 4}, "density_g_per_cm3": 7.589, "youngs_modulus_gpa": 139.372, "mean_coordination": 5.909, "mean_bond_length_angstrom": 2.043, "formation_energy_ev_per_atom": -3.575, "static_dielectric_constant": 14.219, "refractive_index": 2.007, "tauc_gap_ev": 4.355, "bulk_modulus_gpa": 130.317, "shear_modulus_gpa": 52.722, "electronic_dielectric_constant": 3.913, "hse06_gap_between_levels_at_gamma_ev": 4.516, "failures": [], "structure_from_the_learned_potential": {"cubic_cell_side_angstrom": 10.864, "positions_angstrom": {"Hf": [[6.538, 9.928, 5.904], [9.4, 0.283, 6.286], [6.095, 9.149, 0.492], [8.204, 4.644, 5.175], [9.758, 7.763, 5.447], [1.314, 9.9, 4.344], [2.386, 8.826, 9.989], [4.203, 10.394, 3.562], [8.075, 0.784, 0.455], [0.027, 4.903, 3.111], [2.523, 2.39, 2.527], [8.311, 8.823, 8.459], [8.067, 2.073, 3.5], [6.227, 0.921, 8.692], [5.025, 8.084, 8.434], [0.09, 3.859, 7.892], [5.248, 2.216, 0.706], [0.208, 0.654, 8.974], [8.991, 9.853, 2.985], [5.04, 2.475, 5.714], [6.234, 5.903, 10.654], [7.748, 3.72, 8.666], [6.216, 7.385, 3.452], [2.115, 7.072, 6.884], [2.434, 6.989, 2.457]], "O": [[0.666, 0.708, 5.535], [9.515, 7.991, 9.838], [6.375, 7.125, 1.397], [3.683, 1.599, 6.912], [0.139, 10.004, 2.307], [10.595, 5.61, 9.572], [10.076, 0.503, 10.781], [1.988, 10.833, 8.434], [7.711, 10.482, 9.428], [7.011, 2.076, 1.786], [9.668, 3.381, 9.66], [2.364, 0.545, 3.488], [1.259, 2.563, 9.098], [10.168, 9.683, 4.664], [0.733, 2.883, 3.67], [3.496, 4.169, 8.678], [6.885, 3.038, 4.871], [2.698, 8.794, 3.288], [2.204, 4.758, 2.809], [7.892, 0.083, 4.358], [0.832, 3.307, 6.162], [2.403, 6.029, 5.12], [4.191, 6.684, 7.076], [8.948, 4.252, 7.122], [4.617, 6.397, 9.525], [5.328, 0.573, 4.913], [9.64, 7.207, 7.473], [3.128, 8.687, 7.954], [9.529, 2.067, 5.081], [6.009, 0.318, 0.141], [10.347, 4.663, 1.204], [3.011, 10.001, 5.533], [1.359, 10.273, 10.834], [5.151, 10.315, 7.615], [0.525, 6.816, 2.869], [5.225, 9.255, 2.251], [6.931, 6.017, 4.735], [4.622, 4.481, 6.022], [7.475, 0.603, 6.995], [10.058, 10.1, 7.969], [6.611, 8.321, 7.272], [7.938, 9.739, 1.243], [8.143, 5.119, 10.435], [4.316, 1.253, 2.214], [1.112, 5.523, 7.49], [4.477, 1.689, 9.625], [8.486, 9.208, 6.295], [9.882, 5.816, 4.834], [8.933, 3.942, 3.412], [8.244, 8.111, 3.716], [6.527, 5.274, 8.472], [10.051, 1.752, 7.67], [1.102, 1.577, 1.365], [4.397, 6.273, 3.301], [5.451, 8.8, 4.665], [3.764, 3.057, 4.161], [3.216, 3.011, 0.606], [1.08, 7.756, 8.785], [6.183, 2.764, 7.64], [6.754, 7.947, 9.77], [4.391, 9.142, 10.165], [7.302, 2.196, 9.947], [2.419, 7.507, 0.59], [5.629, 4.179, 0.434], [9.202, 0.956, 2.23], [0.874, 8.172, 5.711]], "Si": [[10.477, 7.105, 8.912], [0.314, 2.243, 5.103], [0.42, 0.181, 1.067], [9.706, 4.704, 10.623]], "Ti": [[3.004, 2.782, 9.652], [3.592, 4.982, 4.385], [3.295, 10.713, 7.167], [4.77, 5.122, 7.826]]}}, "structure_relaxed_by_dft": {"cubic_cell_side_angstrom": 10.841, "positions_angstrom": {"Hf": [[6.535, 9.91, 5.877], [9.391, 0.284, 6.283], [6.08, 9.13, 0.478], [8.181, 4.634, 5.173], [9.726, 7.754, 5.425], [1.303, 9.866, 4.317], [2.382, 8.82, 9.949], [4.189, 10.373, 3.553], [8.056, 0.786, 0.453], [0.021, 4.899, 3.125], [2.52, 2.391, 2.529], [8.305, 8.8, 8.444], [8.05, 2.063, 3.495], [6.195, 0.903, 8.674], [5.022, 8.066, 8.395], [0.081, 3.846, 7.874], [5.241, 2.21, 0.701], [0.22, 0.655, 8.973], [8.972, 9.832, 2.971], [5.036, 2.472, 5.705], [6.23, 5.902, 10.618], [7.72, 3.706, 8.656], [6.187, 7.386, 3.436], [2.108, 7.068, 6.859], [2.429, 6.962, 2.447]], "O": [[0.683, 0.691, 5.53], [9.494, 7.943, 9.827], [6.354, 7.112, 1.385], [3.684, 1.59, 6.909], [0.143, 9.977, 2.293], [10.584, 5.566, 9.54], [10.042, 0.494, 10.76], [1.996, 10.803, 8.427], [7.688, 10.452, 9.422], [6.993, 2.059, 1.786], [9.633, 3.344, 9.652], [2.353, 0.544, 3.474], [1.245, 2.555, 9.086], [10.138, 9.67, 4.646], [0.739, 2.876, 3.667], [3.459, 4.16, 8.665], [6.874, 3.029, 4.872], [2.699, 8.768, 3.274], [2.191, 4.756, 2.798], [7.87, 0.079, 4.352], [0.852, 3.291, 6.159], [2.403, 6.045, 5.085], [4.181, 6.669, 7.056], [8.925, 4.236, 7.114], [4.598, 6.381, 9.502], [5.32, 0.582, 4.901], [9.619, 7.196, 7.452], [3.119, 8.674, 7.919], [9.518, 2.049, 5.072], [5.984, 0.319, 0.13], [10.323, 4.65, 1.21], [3.012, 9.98, 5.504], [1.357, 10.273, 10.801], [5.145, 10.27, 7.596], [0.517, 6.82, 2.887], [5.236, 9.228, 2.256], [6.9, 6.003, 4.722], [4.602, 4.473, 6.012], [7.459, 0.597, 6.996], [10.043, 10.076, 7.97], [6.615, 8.289, 7.238], [7.91, 9.726, 1.24], [8.13, 5.117, 10.386], [4.311, 1.25, 2.215], [1.093, 5.527, 7.451], [4.455, 1.696, 9.604], [8.481, 9.196, 6.286], [9.856, 5.797, 4.836], [8.918, 3.926, 3.415], [8.208, 8.097, 3.721], [6.506, 5.268, 8.435], [10.039, 1.748, 7.653], [1.097, 1.594, 1.352], [4.387, 6.267, 3.281], [5.419, 8.785, 4.665], [3.764, 3.059, 4.152], [3.224, 3.027, 0.624], [1.086, 7.732, 8.765], [6.161, 2.753, 7.62], [6.74, 7.926, 9.736], [4.382, 9.126, 10.13], [7.262, 2.186, 9.93], [2.411, 7.507, 0.583], [5.637, 4.17, 0.407], [9.196, 0.953, 2.231], [0.861, 8.163, 5.697]], "Si": [[10.463, 7.067, 8.886], [0.328, 2.228, 5.099], [0.416, 0.193, 1.066], [9.683, 4.679, 10.604]], "Ti": [[2.98, 2.782, 9.657], [3.596, 4.976, 4.381], [3.286, 10.684, 7.139], [4.746, 5.107, 7.824]]}}, "run_times": ["melt and quench on the learned potential PET-MAD-S 1.6 (with VASP's single points, to correct its pressure), 6 runs (99 to 102 atoms): 4,108 to 5,275 s each on 4 vCPUs (Intel Xeon).", "r²SCAN+rVV10 relaxation in VASP, 6 runs (99 to 102 atoms): 581 to 3,264 s each on 16 vCPUs (AMD EPYC, Intel Xeon).", "r²SCAN response to a field in VASP, 4 runs (99 to 102 atoms): 1,705 to 1,953 s each on 16 vCPUs (AMD EPYC).", "r²SCAN+rVV10 force constants in VASP, 4 runs (99 to 102 atoms): 926 to 1,167 s each on 16 vCPUs (AMD EPYC).", "r²SCAN+rVV10 elastic constants in VASP, 6 runs (99 to 102 atoms): 1,245 to 1,658 s each on 16 vCPUs (AMD EPYC, Intel Xeon).", "HSE06 levels in VASP, 4 runs (99 to 102 atoms): 288 to 375 s each on 16 vCPUs (AMD EPYC).", "r²SCAN optical spectrum in VASP, 4 runs (99 to 102 atoms): 569 to 1,053 s each on 16 vCPUs (AMD EPYC, Intel Xeon)."]}